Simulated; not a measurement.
{"formula": "RbCd4As3", "space_group": "R-3m", "property": "relaxed structure and formation energy", "method": {"name": "r²SCAN+rVV10", "program": "dft", "known_error": "On compounds with a large volume per atom in our tests, it missed measured formation enthalpies by 0.06 eV per atom and volumes by 1.7% on average. Its competing phases and elements may have used any of our builds. Put on one zero, their energies agreed within 0.13 meV per atom in nine of ten, but about one magnetic run in fifty ended in another state."}, "notes": ["A learned potential took the relaxation's first steps, and DFT finished it. No distortion of lower symmetry was looked for, except any that an order of spins or orbitals brings, so the crystal may be unstable against one.", "The hull is built from a list of measured and predicted phases of these elements, in the same method. Most of those were relaxed by a learned potential and then loosely by DFT, which in a few left the potential's cell as it was.", "A label such as Cd1 counts that element's sites, in the structure's order.", "The formation energy is relative to bcc Rb, hcp Cd and grey As.", "A real form can lie above another if it is made at high pressure or temperature. DFT can also misrank two forms, as r²SCAN puts rutile above anatase, and hcp Co above bcc."], "caution": "Some of these results are doubtful; see the notes after them.", "structure": {"cell": {"a": 4.483, "c": 36.836}, "sites": [["Rb", "3a", 0, 0, 0], ["Cd", "6c", 0, 0, 0.1976], ["Cd", "6c", 0, 0, 0.4134], ["As", "3b", 0, 0, 0.5], ["As", "6c", 0, 0, 0.2695]], "relaxed_in": "r²SCAN+rVV10", "before_relaxation": {"source": "a measured one from the Crystallography Open Database", "space_group": "R-3m", "cell": {"a": 4.475, "c": 36.946}, "sites": [["Rb", "3a", 0, 0, 0], ["Cd", "6c", 0, 0, 0.1976], ["Cd", "6c", 0, 0, 0.4135], ["As", "3b", 0, 0, 0.5], ["As", "6c", 0, 0, 0.269]]}}, "values": {"formation_energy_eV_per_atom": -0.333, "energy_above_hull_meV_per_atom": 6, "cohesive_energy_eV_per_atom": 2.25, "band_gap_eV": 0.0, "states_at_fermi_level_per_eV_per_atom": 0.012, "unenhanced_sommerfeld_coefficient_mJ_per_K2_per_mol_of_atoms": 0.03, "density_g_per_cm3": 5.91, "volume_Å3_per_atom": 26.71, "magnetic_order": "none", "dimensions_of_bonding": 3, "is_polar": false, "nearest_neighbours_Å": {"Cd–As": 2.65, "Rb–As": 3.5}, "neighbours": {"Rb": "6 As at 3.50 Å [RbAs₆ octahedron, angles 80 to 100°]", "Cd1": "4 As (1 at 2.65 and 3 at 2.83 Å) and 3 Cd at 3.30 Å [CdAs₄ tetrahedron, angles 105 to 114°]", "Cd2": "4 As (3 at 2.66 and 1 at 3.19 Å) and 3 Cd at 3.30 Å [CdAs₄ tetrahedron, uneven bonds, angles 103 to 115°]", "As1": "8 Cd (6 at 2.83 and 2 at 3.19 Å)", "As2": "4 Cd (1 at 2.65 and 3 at 2.66 Å) and 3 Rb at 3.50 Å"}, "shortest_distances_of_other_pairs_Å": {"Rb–Cd": 3.92}, "lowest_mixture_of_other_formulas": [{"formula": "Rb2Cd5As4", "space_group": "Cmcm", "share_of_atoms": 0.688, "formation_energy_eV_per_atom": -0.402, "structure_is_from": "the Materials Project"}, {"formula": "Cd3As2", "space_group": "I4_1/acd", "share_of_atoms": 0.312, "formation_energy_eV_per_atom": -0.152, "structure_is_from": "the Materials Project"}], "energy_above_that_mixture_meV_per_atom": -9}, "measured": ["Measured at 200 K: a = 4.475 Å and c = 36.946 Å (He et al., Inorganic Chemistry, 2011; COD 4326073). The relaxed volume is 0.1% larger. In the measured cell, the relaxed fractional coordinates put every atom within 0.02 Å of its measured place.", "Measured: volume 26.70 Å³/atom (200 K, diffraction)."], "notes_on_the_results": {"notes": ["The states at the Fermi level are averaged over about 0.1 eV. The mesh of k-points doesn't resolve so few, so they and the Sommerfeld coefficient are only rough.", "Through its 4 As, Cd1 shares edges with 6 Cd, and corners with 12 Cd (Cd–As–Cd 105 to 180°). Through its 4 As, Cd2 shares edges with 3 Cd, and corners with 10 Cd (Cd–As–Cd 114 to 180°). That count leaves out Rb.", "The crystal lies 6 meV per atom above another structure of this formula, one from our own calculations in space group Cmcm. That structure has a formation energy of −0.339 eV per atom and 26.2 Å³ per atom, and is listed with 16 atoms in its primitive cell. On its own mesh of k-points, that structure's gap is zero in r²SCAN+rVV10.", "The relaxed crystal is itself among the listed phases, one from the Materials Project, and the Materials Project or the COD lists a sample in its space group.", "No lower state came from starting with parallel spins.", "Any gap is under 0.05 eV, as the valence and conduction bands touch or nearly do.", "Its bands, in r²SCAN+rVV10, touch or overlap only slightly, and that functional can close a real gap."]}, "run_times": {"relaxation_and_ground_state": ["r²SCAN+rVV10 single point, 5 runs (8 atoms): from 7 s (49 k-points, spin-polarised) to 14 s (432 k-points) on 4 vCPUs (AMD EPYC), summing to 51 s.", "r²SCAN+rVV10 relaxation (8 atoms, 169 k-points, 5 steps): 8 s on 16 vCPUs (AMD EPYC).", "r²SCAN+rVV10 single point with band energies, 2 runs (8 atoms, 338 k-points): 8 s (bands at 111 k-points) and 13 s (bands at 438 k-points) on 16 vCPUs (AMD EPYC).", "r²SCAN+rVV10 single point with band energies, 2 runs (8 atoms, 338 k-points): 12 s (bands at 6 k-points) and 14 s (bands at 13 k-points) on 4 vCPUs (AMD EPYC).", "Together these used 13 vCPU-minutes."]}}